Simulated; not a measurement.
{"film": "amorphous In–Ga–Zn oxide (In:Ga:Zn = 3:1:1)", "defect": "none", "method": "Plane-wave PAW DFT in VASP 6.6.1, with the potentials In_d, Ga_d_GW, Zn, O and H, at 450 eV, in a periodic amorphous cell of about 72 metal atoms, made self-consistent at the one k-point (¼, ¼, ¼). Each run begins with a rough one in PBEsol, which in a charged cell gives a BRMIX warning, as it starts from neutral atoms. Every run is a single point at a structure that r²SCAN relaxed in our DFT code, in a cell that a learned potential had quenched. r²SCAN and LAK are meta-GGAs, and HSE06 is a screened hybrid. A quadrupole coupling, as NMR sees it, is C_Q = eQV_zz/h, where V_zz is the largest principal value in size of the electric field gradient at the nucleus, with the atoms at rest and no spin. η is that tensor's asymmetry, from 0 to 1, and near 1 the sign of C_Q means little. Q is 2.85783 for ²H, −25.58 for ¹⁷O, 772 for ¹¹⁵In, 107 for ⁷¹Ga and 122 for ⁶⁷Zn, in mb (Pyykkö, Mol. Phys. 116, 1328, 2018), the last good to 8%. The cores are frozen, so their polarisation is left out. Semicore r²SCAN frees the s and p shells under the metals' d shells, with their _sv_GW potentials at 520 eV. In, Ga and Zn count as bonded to O within 2.65, 2.35 and 2.5 Å, and to H within 2.45, 2.2 and 2.25, and H to O within 1.3.", "film's_making": "The film is modelled by 8 cubic, periodic and stoichiometric cells of 168 atoms, with no surface and no hydrogen of their own. A learned potential cooled each from a melt, at 10 K/ps from 1,900 to 700 K, at no pressure. r²SCAN relaxed the cells to zero pressure, though a cube keeps a shear stress of about 1 GPa, and aged them: it put a vacancy (neutral, and +2) or a proton at each O, or a hydride beside each metal atom, relaxed, undid that and relaxed again, and kept any form that was over 0.04 eV lower with no O–O or metal–metal bond. A wider search can still find lower ones. A sputtered or ALD film isn't made so, and its structure may differ.", "known_errors": "Against PySCF's r²SCAN with all electrons in 11 small molecules, the gradients at In, Ga and Zn were on average 10 to 12% too small with the usual potentials, and 2 to 4% with semicore ones, which free the next s and p shells. With either they were about 4% too small at O, and 3% too large at H. In four cells of amorphous InGaZnO₄, semicore potentials raised In's by 10%, Ga's by 9% and Zn's by 4%. No value here is corrected for that. In five defects' cells with the usual potentials, a cutoff of 600 eV or four k-points moved an element's in r²SCAN by under 1% on average. No larger cell was tried, and no second code has repeated a film.", "lab_check": "Against seven measured couplings of Zn, Ga and O in crystalline oxides and hydroxides, r²SCAN's median miss was 20%, which misses our bar of 15%, LAK's 20% and HSE06's 18%. r²SCAN's were 20 to 26% too small at three Ga, 43% at the one Zn, and up to 17% too large at three O. With semicore potentials, which we tried afterwards, its median miss was 18%. We found none at In or H, or in a film.", "series": "Quadrupole couplings: perfect cells of amorphous In–Ga–Zn oxide (In:Ga:Zn = 3:1:1)", "cell": {"name": "cell 2", "atoms": "In42 Ga14 Zn14 O98", "side_Å": 12.91, "film's_density_g/cm³": 6.27}, "¹¹⁵In": {"columns": "the atom (and its neighbours), its shortest and longest bonds in Å, C_Q in MHz in r²SCAN, LAK, HSE06 and semicore r²SCAN, and η in r²SCAN", "rows": ["0 (6 O) 2.10 2.35 -265 -264 -280 -292 0.56", "1 (6 O) 2.10 2.51 -233 -232 -249 -255 0.57", "2 (5 O) 2.07 2.22 199 196 208 236 0.59", "3 (6 O) 2.12 2.45 -179 -177 -188 -199 0.91", "4 (5 O) 2.07 2.26 -154 -150 -163 -154 0.66", "5 (5 O) 2.07 2.22 157 154 165 185 0.44", "6 (6 O) 2.14 2.30 162 161 170 169 0.29", "7 (4 O) 2.01 2.13 199 196 206 203 0.71", "8 (7 O) 2.20 2.55 160 158 169 175 0.83", "9 (6 O) 2.09 2.41 181 179 191 194 0.90", "10 (5 O) 2.05 2.31 -161 -160 -168 -174 0.86", "11 (6 O) 2.12 2.27 -128 -127 -136 -138 0.31", "12 (6 O) 2.16 2.32 -149 -147 -156 161 0.93", "13 (6 O) 2.06 2.31 83 81 87 98 0.63", "14 (6 O) 2.08 2.35 -208 -207 -220 -224 0.98", "15 (6 O) 2.12 2.35 165 162 174 182 0.77", "16 (6 O) 2.14 2.28 -176 -173 -186 -194 0.17", "17 (5 O) 2.03 2.56 -271 -268 -286 -294 0.24", "18 (5 O) 2.10 2.20 -215 -213 -225 -232 0.49", "19 (6 O) 2.17 2.30 105 103 111 119 0.92", "20 (5 O) 2.10 2.25 -171 -168 -182 -195 0.09", "21 (6 O) 2.12 2.32 -199 -197 -211 -207 0.72", "22 (5 O) 2.05 2.20 -157 -156 -168 -172 0.58", "23 (5 O) 2.07 2.20 254 249 272 296 0.51", "24 (6 O) 2.06 2.35 -259 -257 -272 -274 0.58", "25 (6 O) 2.07 2.28 -209 -208 -218 -213 0.38", "26 (5 O) 2.07 2.32 199 196 210 227 0.78", "27 (6 O) 2.06 2.30 194 192 206 212 0.94", "28 (6 O) 2.06 2.37 -302 -299 -320 -326 0.54", "29 (6 O) 2.03 2.29 193 192 201 215 0.28", "30 (5 O) 2.05 2.31 -254 -252 -266 -267 0.70", "31 (5 O) 2.07 2.16 302 298 321 336 0.35", "32 (5 O) 2.07 2.27 301 295 315 331 0.47", "33 (6 O) 2.05 2.45 269 268 279 285 0.56", "34 (6 O) 2.11 2.26 185 184 198 205 0.84", "35 (6 O) 2.06 2.51 -288 -287 -305 -292 0.38", "36 (6 O) 2.15 2.28 -104 -102 -110 -106 0.69", "37 (6 O) 2.07 2.36 207 206 217 219 0.57", "38 (5 O) 2.09 2.24 265 262 281 292 0.60", "39 (6 O) 2.16 2.35 -175 -173 -186 201 0.95", "40 (5 O) 2.06 2.35 -262 -258 -280 -283 0.81", "41 (6 O) 2.03 2.36 -343 -341 -359 -362 0.37"], "mean_size_of_C_Q_MHz": {"all": {"r²SCAN": 206, "LAK": 204, "HSE06": 217, "semicore r²SCAN": 224}, "the 15 with 5 O": {"r²SCAN": 221, "LAK": 218, "HSE06": 234, "semicore r²SCAN": 245}, "the 25 with 6 O": {"r²SCAN": 198, "LAK": 197, "HSE06": 209, "semicore r²SCAN": 214}}}, "⁷¹Ga": {"columns": "the atom (and its neighbours), its shortest and longest bonds in Å, C_Q in MHz in r²SCAN, LAK, HSE06 and semicore r²SCAN, and η in r²SCAN", "rows": ["42 (5 O) 1.88 1.99 17.4 17.5 18.1 19.4 0.55", "43 (4 O) 1.81 1.91 -14.6 -14.6 -15.0 -15.8 0.80", "44 (4 O) 1.84 1.90 -13.6 -13.7 -13.8 -15.2 0.51", "45 (5 O) 1.85 2.16 -16.3 -16.3 -16.9 -17.7 0.79", "46 (4 O) 1.80 1.86 25.5 25.5 26.4 27.5 0.53", "47 (4 O) 1.83 1.88 20.4 20.4 21.1 22.4 0.42", "48 (5 O) 1.86 2.05 7.4 7.6 7.8 7.8 0.95", "49 (4 O) 1.83 1.86 15.2 15.2 15.8 16.9 0.82", "50 (5 O) 1.92 2.06 9.6 9.6 9.8 10.6 0.59", "51 (4 O) 1.80 1.94 24.6 24.7 25.6 26.9 0.30", "52 (5 O) 1.85 1.99 14.6 -14.7 15.0 16.3 0.99", "53 (4 O) 1.81 1.87 -20.5 -20.7 -21.4 -22.6 0.30", "54 (5 O) 1.84 2.20 13.2 13.6 13.7 13.6 0.48", "55 (5 O) 1.88 2.01 7.2 7.1 7.3 7.8 0.14"], "mean_size_of_C_Q_MHz": {"all": {"r²SCAN": 15.7, "LAK": 15.8, "HSE06": 16.3, "semicore r²SCAN": 17.2}, "the 7 with 4 O": {"r²SCAN": 19.2, "LAK": 19.2, "HSE06": 19.9, "semicore r²SCAN": 21.0}, "the 7 with 5 O": {"r²SCAN": 12.2, "LAK": 12.4, "HSE06": 12.6, "semicore r²SCAN": 13.3}}}, "⁶⁷Zn": {"columns": "the atom (and its neighbours), its shortest and longest bonds in Å, C_Q in MHz in r²SCAN, LAK, HSE06 and semicore r²SCAN, and η in r²SCAN", "rows": ["56 (4 O) 1.88 2.11 25.1 25.6 25.8 25.6 0.60", "57 (4 O) 1.91 2.02 -14.0 -14.1 -14.6 -14.6 0.96", "58 (4 O) 1.92 2.00 -15.4 -15.7 -16.1 -16.8 0.48", "59 (5 O) 1.97 2.15 21.7 22.2 21.9 23.5 0.93", "60 (5 O) 1.92 2.35 -24.8 -25.1 -25.8 -25.7 0.26", "61 (5 O) 1.94 2.21 -13.9 -14.1 -14.5 -15.7 0.64", "62 (4 O) 1.93 2.06 21.9 22.4 22.3 22.7 0.14", "63 (4 O) 1.93 2.01 22.0 22.2 22.2 23.6 0.59", "64 (4 O) 2.00 2.03 12.2 12.7 -12.4 13.3 0.98", "65 (4 O) 1.99 2.06 21.3 21.8 21.6 22.8 0.48", "66 (5 O) 1.98 2.11 16.7 17.0 16.8 17.6 0.40", "67 (4 O) 1.92 2.21 24.5 25.1 25.1 25.2 0.68", "68 (4 O) 1.88 2.07 22.8 23.4 23.6 23.1 0.88", "69 (5 O) 1.97 2.13 22.0 22.6 22.2 22.7 0.53"], "mean_size_of_C_Q_MHz": {"all": {"r²SCAN": 19.9, "LAK": 20.3, "HSE06": 20.3, "semicore r²SCAN": 20.9}, "the 9 with 4 O": {"r²SCAN": 19.9, "LAK": 20.3, "HSE06": 20.4, "semicore r²SCAN": 20.9}, "the 5 with 5 O": {"r²SCAN": 19.8, "LAK": 20.2, "HSE06": 20.2, "semicore r²SCAN": 21.0}}}, "¹⁷O": {"columns": "the atom (and its neighbours), its shortest and longest bonds in Å, C_Q in MHz in r²SCAN, LAK, HSE06 and semicore r²SCAN, and η in r²SCAN", "rows": ["70 (InGaZn2) 1.95 2.13 3.20 2.96 3.39 3.19 0.88", "71 (In2Zn2) 1.96 2.18 -3.31 -3.11 -3.49 -3.29 0.66", "72 (In2Zn) 1.97 2.26 3.47 3.17 3.73 3.47 0.43", "73 (In2GaZn) 1.98 2.27 1.94 1.93 1.97 1.93 0.86", "74 (In4) 2.10 2.28 2.77 2.59 2.94 2.76 0.41", "75 (In3Ga) 1.93 2.35 -3.20 -3.08 -3.33 -3.18 0.41", "76 (In3Ga) 1.84 2.35 1.66 1.53 1.72 1.67 0.90", "77 (In3Zn) 2.01 2.27 -1.50 -1.39 -1.61 -1.50 0.43", "78 (In2Zn2) 1.96 2.23 2.99 2.77 3.18 2.98 0.63", "79 (In3) 2.07 2.12 6.09 5.68 6.34 6.08 0.27", "80 (InGa2Zn) 1.87 2.36 2.15 2.09 2.19 2.15 0.72", "81 (In3Ga) 2.05 2.55 -1.43 -1.34 -1.52 -1.42 0.40", "82 (In3Ga) 1.87 2.32 2.71 2.62 2.77 2.68 0.40", "83 (In3) 2.05 2.09 3.58 3.23 3.85 3.58 0.55", "84 (In2GaZn) 1.92 2.21 -2.31 -2.18 -2.42 -2.30 0.62", "85 (In3Zn) 1.93 2.37 1.80 1.63 1.87 1.81 0.10", "86 (In4) 2.18 2.30 2.40 2.35 2.42 2.36 0.33", "87 (In3Zn) 2.00 2.29 -2.09 -1.94 -2.25 -2.10 0.85", "88 (In2GaZn) 1.88 2.28 2.93 2.77 3.05 2.94 0.57", "89 (In2Ga) 1.88 2.28 3.80 3.45 4.09 3.81 0.85", "90 (In4) 2.14 2.31 1.65 1.51 1.79 1.64 0.38", "91 (In3Zn) 1.99 2.35 3.49 3.24 3.70 3.49 0.32", "92 (In2Ga) 1.85 2.19 5.46 5.14 5.68 5.46 0.49", "93 (In2Ga) 1.81 2.14 3.37 3.11 3.55 3.37 0.75", "94 (InGa2) 1.84 2.19 3.75 3.51 3.94 3.75 0.67", "95 (In2GaZn) 1.88 2.28 -2.87 -2.74 -3.03 -2.89 0.72", "96 (InGaZn2) 1.84 2.15 -2.55 -2.46 -2.62 -2.56 0.93", "97 (In2Ga) 1.83 2.12 5.75 5.34 6.01 5.75 0.36", "98 (In2GaZn) 1.87 2.35 2.74 2.55 2.93 2.72 0.72", "99 (In4) 2.14 2.27 2.94 2.82 3.06 2.92 0.40", "100 (In2Ga) 1.84 2.15 4.17 3.86 4.40 4.18 0.75", "101 (In2Zn2) 2.00 2.30 2.02 1.93 2.12 2.01 0.90", "102 (In2GaZn) 1.94 2.21 1.66 1.54 1.77 1.66 0.88", "103 (In2Zn2) 2.01 2.21 -2.38 -2.31 -2.50 -2.37 0.58", "104 (InGa2) 1.83 2.14 4.66 4.20 4.93 4.67 0.53", "105 (In4) 2.15 2.31 -1.98 -1.82 2.18 -1.98 0.99", "106 (In3) 2.03 2.09 4.93 4.48 5.24 4.93 0.35", "107 (Ga2Zn) 1.80 1.95 4.80 4.54 4.97 4.81 0.65", "108 (InGa2) 1.84 2.22 3.33 3.19 3.40 3.35 0.64", "109 (InGa2Zn) 1.92 2.28 -2.25 -2.22 -2.32 -2.26 0.54", "110 (In4) 2.12 2.35 1.30 1.17 1.44 1.30 0.24", "111 (In3Ga) 1.81 2.29 -3.19 -3.07 -3.28 -3.19 0.24", "112 (In2GaZn) 1.85 2.23 2.94 2.76 3.04 2.94 0.78", "113 (In3) 2.06 2.19 5.33 4.96 5.55 5.32 0.80", "114 (InGaZn) 1.81 2.20 -3.51 -3.32 -3.69 -3.52 0.69", "115 (In2Zn) 1.94 2.18 4.70 4.35 4.97 4.71 0.35", "116 (In3Ga) 2.13 2.27 1.97 1.85 2.10 1.95 0.22", "117 (InZn3) 1.92 2.22 1.40 1.39 1.45 1.40 0.89", "118 (In3Ga) 1.93 2.35 1.10 1.01 1.23 1.11 0.94", "119 (In3) 2.08 2.28 4.24 3.95 4.49 4.24 0.03", "120 (In3Zn) 1.93 2.24 3.57 3.35 3.77 3.56 0.41", "121 (In4) 2.14 2.28 2.22 2.13 2.34 2.21 0.34", "122 (In2GaZn) 1.95 2.35 -1.95 -1.92 1.97 -1.96 0.99", "123 (In2GaZn) 1.97 2.15 2.59 2.39 2.78 2.59 0.52", "124 (In2Ga2) 1.99 2.38 2.92 2.76 3.08 2.92 0.77", "125 (In3Ga) 1.85 2.30 3.24 3.01 3.41 3.23 0.07", "126 (In2GaZn) 1.85 2.25 3.06 2.88 3.19 3.07 0.42", "127 (In2Zn2) 2.01 2.15 2.43 2.28 2.60 2.42 0.80", "128 (In3Ga) 1.87 2.51 3.25 3.07 3.40 3.25 0.64", "129 (In3Zn) 1.90 2.26 -1.64 -1.57 -1.63 -1.62 0.41", "130 (InGaZn2) 1.93 2.20 -1.19 -1.18 -1.20 -1.20 0.77", "131 (In3Zn) 2.06 2.29 3.09 2.89 3.29 3.07 0.42", "132 (In2Zn) 1.88 2.09 5.50 5.05 5.78 5.50 0.55", "133 (In4) 2.15 2.30 3.63 3.35 3.87 3.63 0.21", "134 (In2GaZn) 1.98 2.31 3.76 3.48 3.95 3.75 0.15", "135 (In2Ga) 1.83 2.18 3.75 3.48 3.97 3.76 0.56", "136 (In2GaZn) 1.80 2.22 -2.29 -2.17 -2.40 -2.30 0.60", "137 (In4) 2.10 2.35 3.19 3.11 3.28 3.16 0.73", "138 (In3Ga) 1.98 2.45 -1.49 -1.31 -1.65 -1.49 0.89", "139 (In2Ga) 1.90 2.13 5.86 5.42 6.12 5.85 0.70", "140 (In4) 2.12 2.41 3.24 2.99 3.43 3.22 0.36", "141 (In2Zn) 1.99 2.09 2.60 -2.37 2.79 2.59 0.92", "142 (In2Ga) 1.86 2.19 4.79 4.28 5.11 4.79 0.25", "143 (InGaZn2) 1.92 2.17 -2.32 -2.17 -2.41 -2.32 0.79", "144 (In4) 2.18 2.32 -1.80 -1.61 -1.95 -1.81 0.13", "145 (In2GaZn) 1.90 2.35 2.56 2.37 2.68 2.57 0.87", "146 (In2Zn) 1.97 2.07 4.29 4.04 4.51 4.29 0.47", "147 (InGaZn2) 1.91 2.32 -2.92 -2.91 -3.03 -2.94 0.84", "148 (In3Zn) 2.07 2.20 2.45 2.27 2.60 2.44 0.20", "149 (In2Ga) 1.90 2.15 5.60 5.20 5.88 5.61 0.66", "150 (In2GaZn) 1.86 2.24 -2.24 -2.23 -2.19 -2.23 0.71", "151 (In3Ga) 1.94 2.30 2.14 2.09 2.17 2.13 0.81", "152 (In2Ga) 1.86 2.20 4.98 4.59 5.29 5.00 0.87", "153 (In2Ga) 1.86 2.16 2.08 1.96 2.12 2.09 0.42", "154 (In3Ga) 1.99 2.28 2.02 1.87 2.14 2.02 0.84", "155 (In2Ga2) 1.87 2.56 4.43 4.20 4.58 4.43 0.58", "156 (In4) 2.14 2.30 -1.43 -1.37 -1.52 -1.43 0.63", "157 (In3Ga) 1.87 2.20 2.54 2.50 2.56 2.54 0.39", "158 (In4) 2.14 2.20 -1.80 -1.76 -1.84 -1.81 0.94", "159 (In2Zn2) 2.00 2.21 -2.13 -2.04 -2.31 -2.13 0.91", "160 (In3) 2.07 2.08 5.04 4.66 5.30 5.03 0.13", "161 (InZn2) 1.88 2.07 -5.15 -4.83 -5.39 -5.12 0.93", "162 (In3) 2.03 2.10 4.94 4.56 5.22 4.93 0.77", "163 (In3Zn) 1.95 2.45 1.69 1.62 1.73 1.68 0.60", "164 (In4) 2.20 2.51 1.31 1.26 1.34 1.30 0.46", "165 (In2Ga) 1.84 2.15 -3.51 -3.34 -3.66 -3.49 0.64", "166 (InGaZn) 1.92 2.16 3.95 3.71 4.06 3.95 0.25", "167 (InGaZn) 1.81 2.05 4.04 3.78 4.20 4.04 0.57"], "mean_size_of_C_Q_MHz": {"all": {"r²SCAN": 3.06, "LAK": 2.87, "HSE06": 3.22, "semicore r²SCAN": 3.06}, "the 32 with 3 metals": {"r²SCAN": 4.41, "LAK": 4.09, "HSE06": 4.63, "semicore r²SCAN": 4.41}, "the 66 with 4 metals": {"r²SCAN": 2.41, "LAK": 2.28, "HSE06": 2.53, "semicore r²SCAN": 2.41}}}, "run_times": ["r²SCAN ground state, with core levels and field gradients, in VASP (168 atoms): 664 s on 16 vCPUs (AMD EPYC).", "LAK ground state, with core levels and field gradients, in VASP (168 atoms): 1,365 s on 16 vCPUs (AMD EPYC).", "HSE06 ground state, with core levels and field gradients, in VASP (168 atoms): 3,330 s on 16 vCPUs (Intel Xeon).", "semicore r²SCAN ground state, with core levels and field gradients, in VASP (168 atoms): 3,246 s on 16 vCPUs (Intel Xeon)."]}